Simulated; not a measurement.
{"formula": "CdRuF6", "space_group": "R-3", "property": "magnetic ground state among collinear orders", "method": {"name": "r²SCAN", "program": "dft", "known_error": "On insulators without a U in our tests, it told rightly whether a magnet has a net moment or is an antiferromagnet in 124 of 135, missed measured ordered moments by 0.4 μB on average, and gave an order to 9 of 22 that really have none. Its competing phases and elements may have used any of our builds. Put on one zero, their energies agreed within 0.13 meV per atom in nine of ten, but about one magnetic run in fifty ended in another state."}, "notes": ["The moments are spins alone, and a site's is that within a sphere whose radius is about 0.4 of its atom's shortest bond. That holds only a third to three quarters of a 4d or 5d ion's spin."], "caution": "Some of these results are doubtful; see the notes after them.", "structure": {"cell": {"a": 5.136, "c": 14.68}, "sites": [["Cd", "3a", 0, 0, 0], ["Ru", "3b", 0, 0, 0.5], ["F", "18f", -0.0024, 0.3009, 0.5776]], "relaxed_in": "r²SCAN", "starting_structure": "a calculated one, made by putting other elements into a structure from the Materials Project or the Crystallography Open Database and relaxing it with the learned potential PET-OMat"}, "values": {"magnetic_order": "ferromagnetic", "kind_of_order_is_decided_in_this_method": false, "net_moment_μB_per_formula_unit": 2.0, "magnetisation_T": 0.21, "site_moments_μB": {"Ru": 1.18, "F": 0.06}, "list_of_orders_from_another_structure_or_filling": [{"order": "spins opposed in all of the Ru–Ru pairs at 5.09 Å, all at 5.14 Å and half at 5.71 Å", "energy_meV_per_magnetic_atom": -0.3}, {"order": "parallel spins", "energy_meV_per_magnetic_atom": 0}, {"order": "spins opposed in none of the Ru–Ru pairs at 5.09 Å, none at 5.14 Å and all at 5.71 Å", "energy_meV_per_magnetic_atom": 0.2}, {"order": "spins opposed in none of the Ru–Ru pairs at 5.09 Å, all at 5.14 Å and half at 5.71 Å", "energy_meV_per_magnetic_atom": 0.3}]}, "ground_state": {"method": "r²SCAN", "program": "dft", "energy_above_hull_meV_per_atom": 0}, "notes_on_the_results": {"notes": ["By their coarse meshes of k-points, the list's energies can be several meV off.", "The runs in the list of orders had another structure, spin state or filling of the orbitals than the ground state, so their energies don't measure the coupling of its spins.", "The magnetic order is undecided, since the lowest states are too close to rank with confidence. One of them has opposed spins and no net moment, and the values are for another.", "No state is clearly lower than this one, of those found from 13 collinear starts. The list's distances and energies, per Ru, are from rougher runs with fewer k-points, on one structure close to the final one. With the two compared states relaxed and with the full k-points, the best other state lies 0.3 meV per Ru lower. That is so slight that parallel spins are shown by convention. In the rougher runs, an opposed order at −0.3 meV per Ru has a gap in r²SCAN that is 0.14 eV wider than parallel spins'. The list leaves out further states, from +0.9 up.", "Parallel spins gain 136 meV per Ru on leaving the crystal's symmetry, under which the electrons share a degenerate level's orbitals equally. That comes from filling some of those orbitals rather than others, together with the distortion, and mostly from the filling if the atoms hardly move.", "A distortion to a lower symmetry strains the crystal by up to 1.1% and shifts atoms by up to 0.03 Å, which is averaged out in the structure that is given. Before that averaging, Ru has 6 F (2 at 1.91, 2 at 1.92 and 2 at 1.94 Å).", "Without a U, the gap in r²SCAN of a compound with moments on an open d shell can be several times too narrow.", "The ground state leaves out spin–orbit coupling, which is strong on Ru, and can change or remove the moments, and with them the order and any gap."]}}